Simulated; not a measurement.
{"material": "amorphous Ba₀.₇Hf₀.₃O₀.₇₉N₀.₃₄ on 4H-SiC", "family": "amorphous insulators on GaN and silicon carbide", "design": {"channel": "4H-SiC", "host": "Ba", "guest": "Hf", "share": 0.3, "nitrogen": 0.3}, "what": "one periodic stack of amorphous Ba₀.₇Hf₀.₃O₀.₇₉N₀.₃₄ and 4H-SiC(0001), with two interfaces", "formula": "Ba30Hf13C120H24N18O41Si120", "method": "Quenched from the melt with the learned potential PET-MAD, and partly relaxed in r²SCAN with the channel's inner planes held. The barriers use this stack's line-up, HSE06 edges for the channel, and dielectric-dependent PBE0 edges for the vibrating glass. The channel is two mirrored halves, whose backs are capped with hydrogen and face each other across a gap.", "check_against_measurements": {"summary": "Barriers for holes were compared with 18 photoemission values from three groups, mostly of simple oxides on GaN. A change of insulator within one group's values was 0.63 eV off, against 1.03 eV for predicting no change, but among the metal oxides alone it was hardly better than predicting no change. Barriers for electrons failed the same check (1.6 eV off, no better than no change), and oxynitrides, the interface's own dipole and the other properties are unchecked.", "properties": {"barrier for holes": {"bar": "missed, with an error in a change of 0.63 eV, where 0.5 was allowed and predicting no change gives 1.03", "least_change_taken_as_resolved": "0.65 eV"}}, "failed": {"barrier for electrons": "an error in a change of 1.63 eV, against a bar of 0.50 and 1.60 for predicting no change"}}, "known_limit": "Against 12 measured cases on GaN and SiC, ten of this method's conduction edges were within about 0.8 eV, as often high as low. MgO's was about 3 eV too low, and that of an oxide of Al and Ti 1.5 eV too high. So a change in the barrier for electrons between insulators was no better than predicting none.", "caveats": ["By our own rule, a cell is partly crystallised if its cations' strongest Bragg peak is over half a perfect crystal's. Glassy ones have 0.15 to 0.4 of it, and some lie between.", "The hybrid's gaps of these glasses can miss those of real films by about 2 eV either way. Silica's is 9.9 eV against a measured 8.9 (Afanas'ev and Stesmans, 2000), and MgO's barriers on GaN are 2.3 eV for holes and 0.1 for electrons, against a measured 1.2 and 2.8 (Supardan and colleagues, 2019)."], "quench_ps": 13.8, "partly_crystallised": false, "strongest_bragg_peak_of_the_cations": 0.296, "barriers_ev": {"electrons": -0.904, "holes": 0.938}, "r2scan_gap_at_one_k_point_ev": 0.079, "largest_force_left_ev_angstrom": 0.655, "structure_from_learned_potential": {"lattice_angstrom": [[9.228, 5.328, 0.0], [-9.228, 5.328, 0.0], [0.0, 0.0, 53.978]], "sites_fractional": [["Si", 0.0031, 0.5025, 0.5075], ["Si", 0.1671, 0.8358, 0.5106], ["Si", 0.0029, 0.0012, 0.5094], ["Si", 0.1676, 0.3369, 0.5092], ["Si", 0.3321, 0.6652, 0.5048], ["Si", 0.3352, 0.1691, 0.5095], ["Si", 0.5008, 0.5075, 0.5086], ["Si", 0.6682, 0.8358, 0.4991], ["Si", 0.4979, 0.9942, 0.5084], ["Si", 0.665, 0.3366, 0.5091], ["Si", 0.8381, 0.6728, 0.509], ["Si", 0.8278, 0.1695, 0.5088], ["C", 0.1675, 0.6712, 0.496], ["C", 0.3338, 0.0004, 0.4972], ["C", 0.1666, 0.1685, 0.4974], ["C", 0.3327, 0.499, 0.4957], ["C", 0.4995, 0.8322, 0.4945], ["C", 0.5001, 0.3387, 0.497], ["C", 0.6698, 0.6685, 0.4957], ["C", 0.8361, 0.0047, 0.4968], ["C", 0.6625, 0.1668, 0.4967], ["C", 0.8335, 0.5035, 0.4968], ["C", 0.002, 0.8365, 0.4968], ["C", 0.999, 0.3323, 0.4966], ["Si", 0.1664, 0.6673, 0.461], ["Si", 0.3331, 0.0003, 0.4619], ["Si", 0.1669, 0.1667, 0.4619], ["Si", 0.3327, 0.4988, 0.4609], ["Si", 0.4989, 0.8332, 0.4596], ["Si", 0.4996, 0.3338, 0.4618], ["Si", 0.6674, 0.6656, 0.4603], ["Si", 0.8353, 0.002, 0.4606], ["Si", 0.6655, 0.1673, 0.4616], ["Si", 0.8339, 0.5006, 0.4615], ["Si", 0.0012, 0.8341, 0.4617], ["Si", 0.9997, 0.3334, 0.4615], ["C", 0.1667, 0.5, 0.4495], ["C", 0.3333, 0.8333, 0.4495], ["C", 0.1667, 1.0, 0.4495], ["C", 0.3333, 0.3333, 0.4495], ["C", 0.5, 0.6667, 0.4495], ["C", 0.5, 0.1667, 0.4495], ["C", 0.6667, 0.5, 0.4495], ["C", 0.8333, 0.8333, 0.4495], ["C", 0.6667, 1.0, 0.4495], ["C", 0.8333, 0.3333, 0.4495], ["C", 0.0, 0.6667, 0.4495], ["C", 0.0, 0.1667, 0.4495], ["Si", 0.1667, 0.5, 0.4144], ["Si", 0.3333, 0.8333, 0.4144], ["Si", 0.1667, 1.0, 0.4144], ["Si", 0.3333, 0.3333, 0.4144], ["Si", 0.5, 0.6667, 0.4144], ["Si", 0.5, 0.1667, 0.4144], ["Si", 0.6667, 0.5, 0.4144], ["Si", 0.8333, 0.8333, 0.4144], ["Si", 0.6667, 1.0, 0.4144], ["Si", 0.8333, 0.3333, 0.4144], ["Si", 0.0, 0.6667, 0.4144], ["Si", 0.0, 0.1667, 0.4144], ["C", 0.1667, 0.6667, 0.4027], ["C", 0.3333, 0.0, 0.4027], ["C", 0.1667, 0.1667, 0.4027], ["C", 0.3333, 0.5, 0.4027], ["C", 0.5, 0.8333, 0.4027], ["C", 0.5, 0.3333, 0.4027], ["C", 0.6667, 0.6667, 0.4027], ["C", 0.8333, 0.0, 0.4027], ["C", 0.6667, 0.1667, 0.4027], ["C", 0.8333, 0.5, 0.4027], ["C", 0.0, 0.8333, 0.4027], ["C", 0.0, 0.3333, 0.4027], ["Si", 0.1667, 0.6667, 0.3677], ["Si", 0.3333, 0.0, 0.3677], ["Si", 0.1667, 0.1667, 0.3677], ["Si", 0.3333, 0.5, 0.3677], ["Si", 0.5, 0.8333, 0.3677], ["Si", 0.5, 0.3333, 0.3677], ["Si", 0.6667, 0.6667, 0.3677], ["Si", 0.8333, 0.0, 0.3677], ["Si", 0.6667, 0.1667, 0.3677], ["Si", 0.8333, 0.5, 0.3677], ["Si", 0.0, 0.8333, 0.3677], ["Si", 0.0, 0.3333, 0.3677], ["C", 1.0, 0.5, 0.3562], ["C", 0.1667, 0.8333, 0.3562], ["C", 0.0, 0.0, 0.3562], ["C", 0.1667, 0.3333, 0.3562], ["C", 0.3333, 0.6667, 0.3562], ["C", 0.3333, 0.1667, 0.3562], ["C", 0.5, 0.5, 0.3562], ["C", 0.6667, 0.8333, 0.3562], ["C", 0.5, 1.0, 0.3562], ["C", 0.6667, 0.3333, 0.3562], ["C", 0.8333, 0.6667, 0.3562], ["C", 0.8333, 0.1667, 0.3562], ["Si", 1.0, 0.5, 0.3211], ["Si", 0.1667, 0.8333, 0.3211], ["Si", 0.0, 0.0, 0.3211], ["Si", 0.1667, 0.3333, 0.3211], ["Si", 0.3333, 0.6667, 0.3211], ["Si", 0.3333, 0.1667, 0.3211], ["Si", 0.5, 0.5, 0.3211], ["Si", 0.6667, 0.8333, 0.3211], ["Si", 0.5, 1.0, 0.3211], ["Si", 0.6667, 0.3333, 0.3211], ["Si", 0.8333, 0.6667, 0.3211], ["Si", 0.8333, 0.1667, 0.3211], ["C", 0.1667, 0.6667, 0.3094], ["C", 0.3333, 0.0, 0.3094], ["C", 0.1667, 0.1667, 0.3094], ["C", 0.3333, 0.5, 0.3094], ["C", 0.5, 0.8333, 0.3094], ["C", 0.5, 0.3333, 0.3094], ["C", 0.6667, 0.6667, 0.3094], ["C", 0.8333, 0.0, 0.3094], ["C", 0.6667, 0.1667, 0.3094], ["C", 0.8333, 0.5, 0.3094], ["C", 0.0, 0.8333, 0.3094], ["C", 0.0, 0.3333, 0.3094], ["H", 0.1667, 0.6667, 0.2896], ["H", 0.3333, 0.0, 0.2896], ["H", 0.1667, 0.1667, 0.2896], ["H", 0.3333, 0.5, 0.2896], ["H", 0.5, 0.8333, 0.2896], ["H", 0.5, 0.3333, 0.2896], ["H", 0.6667, 0.6667, 0.2896], ["H", 0.8333, 0.0, 0.2896], ["H", 0.6667, 0.1667, 0.2896], ["H", 0.8333, 0.5, 0.2896], ["H", 0.0, 0.8333, 0.2896], ["H", 0.0, 0.3333, 0.2896], ["Si", 0.003, 0.5027, 0.9994], ["Si", 0.1647, 0.8337, 0.9989], ["Si", 0.9969, 0.0016, 0.9983], ["Si", 0.1687, 0.335, 0.9999], ["Si", 0.3321, 0.6724, 0.0009], ["Si", 0.3325, 0.1636, 0.9982], ["Si", 0.5018, 0.4993, 0.0098], ["Si", 0.6587, 0.8284, 0.0008], ["Si", 0.4999, 0.9991, 0.997], ["Si", 0.6739, 0.3356, 0.9974], ["Si", 0.827, 0.6628, 0.9988], ["Si", 0.8372, 0.1725, 0.9995], ["C", 0.165, 0.6684, 0.012], ["C", 0.3336, 0.0002, 0.0106], ["C", 0.1673, 0.1664, 0.0107], ["C", 0.3347, 0.5026, 0.0124], ["C", 0.4981, 0.8359, 0.0122], ["C", 0.5019, 0.3308, 0.0107], ["C", 0.6673, 0.6675, 0.0135], ["C", 0.8304, 0.0, 0.0107], ["C", 0.6671, 0.1677, 0.0105], ["C", 0.8341, 0.5004, 0.0111], ["C", 0.9958, 0.8331, 0.0104], ["C", 0.0036, 0.3361, 0.0118], ["Si", 0.166, 0.6675, 0.0465], ["Si", 0.3331, 0.9996, 0.0457], ["Si", 0.1661, 0.1654, 0.046], ["Si", 0.3323, 0.5007, 0.0477], ["Si", 0.4997, 0.8352, 0.0466], ["Si", 0.5006, 0.3311, 0.047], ["Si", 0.6683, 0.6683, 0.048], ["Si", 0.833, 0.0005, 0.0461], ["Si", 0.6669, 0.1668, 0.0457], ["Si", 0.834, 0.4998, 0.046], ["Si", 0.9996, 0.8334, 0.0458], ["Si", 0.0001, 0.3335, 0.0465], ["C", 0.1667, 0.5, 0.0582], ["C", 0.3333, 0.8333, 0.0582], ["C", 0.1667, 1.0, 0.0582], ["C", 0.3333, 0.3333, 0.0582], ["C", 0.5, 0.6667, 0.0582], ["C", 0.5, 0.1667, 0.0582], ["C", 0.6667, 0.5, 0.0582], ["C", 0.8333, 0.8333, 0.0582], ["C", 0.6667, 1.0, 0.0582], ["C", 0.8333, 0.3333, 0.0582], ["C", 0.0, 0.6667, 0.0582], ["C", 0.0, 0.1667, 0.0582], ["Si", 0.1667, 0.5, 0.0933], ["Si", 0.3333, 0.8333, 0.0933], ["Si", 0.1667, 1.0, 0.0933], ["Si", 0.3333, 0.3333, 0.0933], ["Si", 0.5, 0.6667, 0.0933], ["Si", 0.5, 0.1667, 0.0933], ["Si", 0.6667, 0.5, 0.0933], ["Si", 0.8333, 0.8333, 0.0933], ["Si", 0.6667, 1.0, 0.0933], ["Si", 0.8333, 0.3333, 0.0933], ["Si", 0.0, 0.6667, 0.0933], ["Si", 0.0, 0.1667, 0.0933], ["C", 0.1667, 0.6667, 0.105], ["C", 0.3333, 0.0, 0.105], ["C", 0.1667, 0.1667, 0.105], ["C", 0.3333, 0.5, 0.105], ["C", 0.5, 0.8333, 0.105], ["C", 0.5, 0.3333, 0.105], ["C", 0.6667, 0.6667, 0.105], ["C", 0.8333, 0.0, 0.105], ["C", 0.6667, 0.1667, 0.105], ["C", 0.8333, 0.5, 0.105], ["C", 0.0, 0.8333, 0.105], ["C", 0.0, 0.3333, 0.105], ["Si", 0.1667, 0.6667, 0.1399], ["Si", 0.3333, 0.0, 0.1399], ["Si", 0.1667, 0.1667, 0.1399], ["Si", 0.3333, 0.5, 0.1399], ["Si", 0.5, 0.8333, 0.1399], ["Si", 0.5, 0.3333, 0.1399], ["Si", 0.6667, 0.6667, 0.1399], ["Si", 0.8333, 0.0, 0.1399], ["Si", 0.6667, 0.1667, 0.1399], ["Si", 0.8333, 0.5, 0.1399], ["Si", 0.0, 0.8333, 0.1399], ["Si", 0.0, 0.3333, 0.1399], ["C", 1.0, 0.5, 0.1515], ["C", 0.1667, 0.8333, 0.1515], ["C", 0.0, 0.0, 0.1515], ["C", 0.1667, 0.3333, 0.1515], ["C", 0.3333, 0.6667, 0.1515], ["C", 0.3333, 0.1667, 0.1515], ["C", 0.5, 0.5, 0.1515], ["C", 0.6667, 0.8333, 0.1515], ["C", 0.5, 1.0, 0.1515], ["C", 0.6667, 0.3333, 0.1515], ["C", 0.8333, 0.6667, 0.1515], ["C", 0.8333, 0.1667, 0.1515], ["Si", 1.0, 0.5, 0.1866], ["Si", 0.1667, 0.8333, 0.1866], ["Si", 0.0, 0.0, 0.1866], ["Si", 0.1667, 0.3333, 0.1866], ["Si", 0.3333, 0.6667, 0.1866], ["Si", 0.3333, 0.1667, 0.1866], ["Si", 0.5, 0.5, 0.1866], ["Si", 0.6667, 0.8333, 0.1866], ["Si", 0.5, 1.0, 0.1866], ["Si", 0.6667, 0.3333, 0.1866], ["Si", 0.8333, 0.6667, 0.1866], ["Si", 0.8333, 0.1667, 0.1866], ["C", 0.1667, 0.6667, 0.1983], ["C", 0.3333, 0.0, 0.1983], ["C", 0.1667, 0.1667, 0.1983], ["C", 0.3333, 0.5, 0.1983], ["C", 0.5, 0.8333, 0.1983], ["C", 0.5, 0.3333, 0.1983], ["C", 0.6667, 0.6667, 0.1983], ["C", 0.8333, 0.0, 0.1983], ["C", 0.6667, 0.1667, 0.1983], ["C", 0.8333, 0.5, 0.1983], ["C", 0.0, 0.8333, 0.1983], ["C", 0.0, 0.3333, 0.1983], ["H", 0.1667, 0.6667, 0.2181], ["H", 0.3333, 0.0, 0.2181], ["H", 0.1667, 0.1667, 0.2181], ["H", 0.3333, 0.5, 0.2181], ["H", 0.5, 0.8333, 0.2181], ["H", 0.5, 0.3333, 0.2181], ["H", 0.6667, 0.6667, 0.2181], ["H", 0.8333, 0.0, 0.2181], ["H", 0.6667, 0.1667, 0.2181], ["H", 0.8333, 0.5, 0.2181], ["H", 0.0, 0.8333, 0.2181], ["H", 0.0, 0.3333, 0.2181], ["Hf", 0.5652, 0.9336, 0.74], ["O", 0.227, 0.0661, 0.5891], ["N", 0.2335, 0.0728, 0.8298], ["Ba", 0.72, 0.9751, 0.9416], ["Ba", 0.3708, 0.6906, 0.6901], ["Ba", 0.0835, 0.1204, 0.6233], ["Hf", 0.0975, 0.1428, 0.8384], ["O", 0.2191, 0.3992, 0.6132], ["O", 0.03, 0.2271, 0.8124], ["O", 0.3685, 0.0379, 0.9109], ["O", 0.3432, 0.6788, 0.8086], ["N", 0.8412, 0.2161, 0.6152], ["O", 0.8784, 0.5214, 0.9248], ["O", 0.0167, 0.333, 0.9174], ["N", 0.1585, 0.2683, 0.8698], ["O", 0.3477, 0.1727, 0.9679], ["Ba", 0.8903, 0.5133, 0.5618], ["Ba", 0.8005, 0.4747, 0.8784], ["Hf", 0.027, 0.8954, 0.6737], ["O", 0.3261, 0.665, 0.9714], ["O", 0.5029, 0.3475, 0.9279], ["Ba", 0.9207, 0.5215, 0.7011], ["N", 0.787, 0.6442, 0.9684], ["Ba", 0.0453, 0.4814, 0.6407], ["O", 0.9961, 0.3644, 0.6827], ["Ba", 0.2976, 0.8619, 0.787], ["Ba", 0.2996, 0.726, 0.5633], ["Hf", 0.3924, 0.5475, 0.6313], ["Ba", 0.9819, 0.1924, 0.5688], ["O", 0.8153, 0.1603, 0.5386], ["Ba", 0.6376, 0.9099, 0.622], ["O", 0.3399, 0.1741, 0.5393], ["O", 0.9566, 0.381, 0.8667], ["O", 0.4039, 0.4889, 0.6662], ["Ba", 0.6926, 0.7922, 0.5587], ["O", 0.4609, 0.9151, 0.5957], ["Ba", 0.9321, 0.8745, 0.7464], ["O", 0.9091, 0.9652, 0.8495], ["O", 0.8321, 0.6826, 0.5392], ["Ba", 0.2881, 0.7704, 0.9355], ["Hf", 0.8857, 0.3496, 0.9434], ["O", 0.9053, 0.9189, 0.5898], ["Ba", 0.5017, 0.6381, 0.7783], ["N", 0.2265, 0.6173, 0.8615], ["Hf", 0.5123, 0.1626, 0.9442], ["Ba", 0.8254, 0.6965, 0.6216], ["Ba", 0.5113, 0.129, 0.5681], ["N", 0.7502, 0.948, 0.7494], ["O", 0.3503, 0.701, 0.6426], ["Ba", 0.5024, 0.1711, 0.8249], ["O", 0.0036, 0.4977, 0.9693], ["N", 0.5756, 0.6829, 0.8561], ["O", 0.8771, 0.9169, 0.6548], ["O", 0.5096, 0.5431, 0.5381], ["Ba", 0.4485, 0.5485, 0.954], ["O", 0.727, 0.7927, 0.8029], ["N", 0.8364, 0.3076, 0.6031], ["O", 0.6334, 0.7943, 0.9718], ["O", 0.873, 0.661, 0.8412], ["Hf", 0.1589, 0.442, 0.8857], ["O", 0.1907, 0.3529, 0.9704], ["Hf", 0.4931, 0.0212, 0.8834], ["N", 0.5015, 0.0019, 0.9655], ["Ba", 0.4132, 0.311, 0.8839], ["Ba", 0.7794, 0.0537, 0.7932], ["O", 0.1766, 0.351, 0.5394], ["O", 0.6881, 0.6607, 0.9159], ["Hf", 0.077, 0.9083, 0.5683], ["Ba", 0.8443, 0.0831, 0.6924], ["Hf", 0.7681, 0.7668, 0.8373], ["O", 0.57, 0.9453, 0.703], ["N", 0.1591, 0.8302, 0.5421], ["Ba", 0.0578, 0.467, 0.8251], ["Ba", 0.1399, 0.8437, 0.8564], ["O", 0.6967, 0.199, 0.9241], ["Hf", 0.7037, 0.5024, 0.941], ["O", 0.535, 0.0268, 0.7712], ["N", 0.2055, 0.0533, 0.6584], ["Hf", 0.5488, 0.6914, 0.8941], ["Ba", 0.295, 0.2509, 0.6882], ["O", 0.9929, 0.9956, 0.5401], ["O", 0.1595, 0.8303, 0.969], ["N", 0.5681, 0.8889, 0.8978], ["Ba", 0.8409, 0.1315, 0.8808], ["O", 0.6673, 0.3427, 0.5391], ["N", 0.6781, 0.3365, 0.9655], ["Ba", 0.2614, 0.8896, 0.6251], ["O", 0.4061, 0.7362, 0.7458], ["O", 0.9944, 0.0121, 0.9681], ["Ba", 0.1762, 0.2083, 0.9373], ["N", 0.3524, 0.5351, 0.9064], ["Hf", 0.4102, 0.7352, 0.8442], ["Ba", 0.3727, 0.3664, 0.5702], ["O", 0.4955, 0.9549, 0.5376], ["N", 0.5995, 0.2174, 0.8684], ["O", 0.0248, 0.9892, 0.7064], ["O", 0.8554, 0.194, 0.9692], ["N", 0.5651, 0.6398, 0.609], ["Ba", 0.9796, 0.8218, 0.9408], ["N", 0.0075, 0.6948, 0.6666], ["O", 0.0461, 0.7432, 0.5926], ["N", 0.4186, 0.9276, 0.8483]]}, "structure_after_r2scan": {"lattice_angstrom": [[9.228, 5.328, 0.0], [-9.228, 5.328, 0.0], [0.0, 0.0, 53.978]], "sites_fractional": [["Si", 0.9993, 0.4987, 0.5088], ["Si", 0.1685, 0.8385, 0.5106], ["Si", 0.0015, 0.9991, 0.5094], ["Si", 0.165, 0.3358, 0.5093], ["Si", 0.333, 0.6648, 0.5005], ["Si", 0.3339, 0.1695, 0.5095], ["Si", 0.4996, 0.5063, 0.5085], ["Si", 0.6696, 0.8356, 0.4991], ["Si", 0.4994, 0.9943, 0.5082], ["Si", 0.6606, 0.3325, 0.5093], ["Si", 0.8377, 0.67, 0.5096], ["Si", 0.8293, 0.17, 0.5088], ["C", 0.1668, 0.6688, 0.497], ["C", 0.3351, 0.0013, 0.4972], ["C", 0.1653, 0.1677, 0.4975], ["C", 0.3318, 0.497, 0.4953], ["C", 0.501, 0.8322, 0.4942], ["C", 0.4985, 0.338, 0.4969], ["C", 0.6699, 0.6675, 0.496], ["C", 0.8365, 0.0046, 0.4966], ["C", 0.6628, 0.1656, 0.4967], ["C", 0.8302, 0.5006, 0.4972], ["C", 0.0014, 0.8345, 0.4969], ["C", 0.9986, 0.3316, 0.4964], ["Si", 0.1658, 0.6661, 0.4611], ["Si", 0.3335, 0.0009, 0.462], ["Si", 0.1662, 0.1665, 0.4621], ["Si", 0.3323, 0.4978, 0.4604], ["Si", 0.4996, 0.8333, 0.4592], ["Si", 0.4996, 0.3339, 0.4618], ["Si", 0.6679, 0.6656, 0.4605], ["Si", 0.8353, 0.0018, 0.4606], ["Si", 0.6656, 0.1674, 0.4617], ["Si", 0.8331, 0.4999, 0.462], ["Si", 0.0012, 0.8338, 0.4618], ["Si", 0.9991, 0.3331, 0.4616], ["C", 0.1667, 0.5, 0.4495], ["C", 0.3333, 0.8333, 0.4495], ["C", 0.1667, 1.0, 0.4495], ["C", 0.3333, 0.3333, 0.4495], ["C", 0.5, 0.6667, 0.4495], ["C", 0.5, 0.1667, 0.4495], ["C", 0.6667, 0.5, 0.4495], ["C", 0.8333, 0.8333, 0.4495], ["C", 0.6667, 1.0, 0.4495], ["C", 0.8333, 0.3333, 0.4495], ["C", 0.0, 0.6667, 0.4495], ["C", 0.0, 0.1667, 0.4495], ["Si", 0.1667, 0.5, 0.4144], ["Si", 0.3333, 0.8333, 0.4144], ["Si", 0.1667, 1.0, 0.4144], ["Si", 0.3333, 0.3333, 0.4144], ["Si", 0.5, 0.6667, 0.4144], ["Si", 0.5, 0.1667, 0.4144], ["Si", 0.6667, 0.5, 0.4144], ["Si", 0.8333, 0.8333, 0.4144], ["Si", 0.6667, 1.0, 0.4144], ["Si", 0.8333, 0.3333, 0.4144], ["Si", 0.0, 0.6667, 0.4144], ["Si", 0.0, 0.1667, 0.4144], ["C", 0.1667, 0.6667, 0.4027], ["C", 0.3333, 0.0, 0.4027], ["C", 0.1667, 0.1667, 0.4027], ["C", 0.3333, 0.5, 0.4027], ["C", 0.5, 0.8333, 0.4027], ["C", 0.5, 0.3333, 0.4027], ["C", 0.6667, 0.6667, 0.4027], ["C", 0.8333, 0.0, 0.4027], ["C", 0.6667, 0.1667, 0.4027], ["C", 0.8333, 0.5, 0.4027], ["C", 0.0, 0.8333, 0.4027], ["C", 0.0, 0.3333, 0.4027], ["Si", 0.1667, 0.6667, 0.3677], ["Si", 0.3333, 0.0, 0.3677], ["Si", 0.1667, 0.1667, 0.3677], ["Si", 0.3333, 0.5, 0.3677], ["Si", 0.5, 0.8333, 0.3677], ["Si", 0.5, 0.3333, 0.3677], ["Si", 0.6667, 0.6667, 0.3677], ["Si", 0.8333, 0.0, 0.3677], ["Si", 0.6667, 0.1667, 0.3677], ["Si", 0.8333, 0.5, 0.3677], ["Si", 0.0, 0.8333, 0.3677], ["Si", 0.0, 0.3333, 0.3677], ["C", 1.0, 0.5, 0.3562], ["C", 0.1667, 0.8333, 0.3562], ["C", 0.0, 0.0, 0.3562], ["C", 0.1667, 0.3333, 0.3562], ["C", 0.3333, 0.6667, 0.3562], ["C", 0.3333, 0.1667, 0.3562], ["C", 0.5, 0.5, 0.3562], ["C", 0.6667, 0.8333, 0.3562], ["C", 0.5, 1.0, 0.3562], ["C", 0.6667, 0.3333, 0.3562], ["C", 0.8333, 0.6667, 0.3562], ["C", 0.8333, 0.1667, 0.3562], ["Si", 1.0, 0.5, 0.3211], ["Si", 0.1667, 0.8333, 0.3211], ["Si", 0.0, 0.0, 0.3211], ["Si", 0.1667, 0.3333, 0.3211], ["Si", 0.3333, 0.6667, 0.3211], ["Si", 0.3333, 0.1667, 0.3211], ["Si", 0.5, 0.5, 0.3211], ["Si", 0.6667, 0.8333, 0.3211], ["Si", 0.5, 1.0, 0.3211], ["Si", 0.6667, 0.3333, 0.3211], ["Si", 0.8333, 0.6667, 0.3211], ["Si", 0.8333, 0.1667, 0.3211], ["C", 0.1667, 0.6667, 0.3094], ["C", 0.3333, 0.0, 0.3094], ["C", 0.1667, 0.1667, 0.3094], ["C", 0.3333, 0.5, 0.3094], ["C", 0.5, 0.8333, 0.3094], ["C", 0.5, 0.3333, 0.3094], ["C", 0.6667, 0.6667, 0.3094], ["C", 0.8333, 0.0, 0.3094], ["C", 0.6667, 0.1667, 0.3094], ["C", 0.8333, 0.5, 0.3094], ["C", 0.0, 0.8333, 0.3094], ["C", 0.0, 0.3333, 0.3094], ["H", 0.1667, 0.6667, 0.2896], ["H", 0.3333, 0.0, 0.2896], ["H", 0.1667, 0.1667, 0.2896], ["H", 0.3333, 0.5, 0.2896], ["H", 0.5, 0.8333, 0.2896], ["H", 0.5, 0.3333, 0.2896], ["H", 0.6667, 0.6667, 0.2896], ["H", 0.8333, 0.0, 0.2896], ["H", 0.6667, 0.1667, 0.2896], ["H", 0.8333, 0.5, 0.2896], ["H", 0.0, 0.8333, 0.2896], ["H", 0.0, 0.3333, 0.2896], ["Si", 0.0044, 0.503, 0.9998], ["Si", 0.1665, 0.834, 0.9988], ["Si", 0.9974, 0.0001, 0.9981], ["Si", 0.1684, 0.3341, 0.0001], ["Si", 0.3332, 0.6714, 0.0007], ["Si", 0.3343, 0.165, 0.9983], ["Si", 0.5025, 0.5002, 0.0092], ["Si", 0.6588, 0.8273, 0.0006], ["Si", 0.5011, 0.999, 0.9973], ["Si", 0.6754, 0.3371, 0.9987], ["Si", 0.8296, 0.6637, 0.9988], ["Si", 0.8377, 0.1717, 0.9997], ["C", 0.1668, 0.6689, 0.0119], ["C", 0.3347, 0.0007, 0.0105], ["C", 0.1675, 0.1657, 0.0105], ["C", 0.3347, 0.5017, 0.0125], ["C", 0.4989, 0.8354, 0.0122], ["C", 0.5027, 0.3318, 0.011], ["C", 0.6686, 0.6675, 0.0133], ["C", 0.8309, 0.9993, 0.0104], ["C", 0.6683, 0.1678, 0.0107], ["C", 0.8363, 0.5017, 0.0114], ["C", 0.9979, 0.8335, 0.0103], ["C", 0.0036, 0.3357, 0.0119], ["Si", 0.1665, 0.6677, 0.0465], ["Si", 0.3332, 0.9996, 0.0457], ["Si", 0.1661, 0.1651, 0.0459], ["Si", 0.3325, 0.5005, 0.0476], ["Si", 0.4997, 0.835, 0.0465], ["Si", 0.5005, 0.3315, 0.0472], ["Si", 0.6682, 0.668, 0.0479], ["Si", 0.8328, 0.0002, 0.0459], ["Si", 0.6671, 0.1666, 0.0458], ["Si", 0.8344, 0.5002, 0.0462], ["Si", 0.9998, 0.8332, 0.0457], ["Si", 0.0001, 0.3333, 0.0465], ["C", 0.1667, 0.5, 0.0582], ["C", 0.3333, 0.8333, 0.0582], ["C", 0.1667, 1.0, 0.0582], ["C", 0.3333, 0.3333, 0.0582], ["C", 0.5, 0.6667, 0.0582], ["C", 0.5, 0.1667, 0.0582], ["C", 0.6667, 0.5, 0.0582], ["C", 0.8333, 0.8333, 0.0582], ["C", 0.6667, 1.0, 0.0582], ["C", 0.8333, 0.3333, 0.0582], ["C", 0.0, 0.6667, 0.0582], ["C", 0.0, 0.1667, 0.0582], ["Si", 0.1667, 0.5, 0.0933], ["Si", 0.3333, 0.8333, 0.0933], ["Si", 0.1667, 1.0, 0.0933], ["Si", 0.3333, 0.3333, 0.0933], ["Si", 0.5, 0.6667, 0.0933], ["Si", 0.5, 0.1667, 0.0933], ["Si", 0.6667, 0.5, 0.0933], ["Si", 0.8333, 0.8333, 0.0933], ["Si", 0.6667, 1.0, 0.0933], ["Si", 0.8333, 0.3333, 0.0933], ["Si", 0.0, 0.6667, 0.0933], ["Si", 0.0, 0.1667, 0.0933], ["C", 0.1667, 0.6667, 0.105], ["C", 0.3333, 0.0, 0.105], ["C", 0.1667, 0.1667, 0.105], ["C", 0.3333, 0.5, 0.105], ["C", 0.5, 0.8333, 0.105], ["C", 0.5, 0.3333, 0.105], ["C", 0.6667, 0.6667, 0.105], ["C", 0.8333, 0.0, 0.105], ["C", 0.6667, 0.1667, 0.105], ["C", 0.8333, 0.5, 0.105], ["C", 0.0, 0.8333, 0.105], ["C", 0.0, 0.3333, 0.105], ["Si", 0.1667, 0.6667, 0.1399], ["Si", 0.3333, 0.0, 0.1399], ["Si", 0.1667, 0.1667, 0.1399], ["Si", 0.3333, 0.5, 0.1399], ["Si", 0.5, 0.8333, 0.1399], ["Si", 0.5, 0.3333, 0.1399], ["Si", 0.6667, 0.6667, 0.1399], ["Si", 0.8333, 0.0, 0.1399], ["Si", 0.6667, 0.1667, 0.1399], ["Si", 0.8333, 0.5, 0.1399], ["Si", 0.0, 0.8333, 0.1399], ["Si", 0.0, 0.3333, 0.1399], ["C", 1.0, 0.5, 0.1515], ["C", 0.1667, 0.8333, 0.1515], ["C", 0.0, 0.0, 0.1515], ["C", 0.1667, 0.3333, 0.1515], ["C", 0.3333, 0.6667, 0.1515], ["C", 0.3333, 0.1667, 0.1515], ["C", 0.5, 0.5, 0.1515], ["C", 0.6667, 0.8333, 0.1515], ["C", 0.5, 1.0, 0.1515], ["C", 0.6667, 0.3333, 0.1515], ["C", 0.8333, 0.6667, 0.1515], ["C", 0.8333, 0.1667, 0.1515], ["Si", 1.0, 0.5, 0.1866], ["Si", 0.1667, 0.8333, 0.1866], ["Si", 0.0, 0.0, 0.1866], ["Si", 0.1667, 0.3333, 0.1866], ["Si", 0.3333, 0.6667, 0.1866], ["Si", 0.3333, 0.1667, 0.1866], ["Si", 0.5, 0.5, 0.1866], ["Si", 0.6667, 0.8333, 0.1866], ["Si", 0.5, 1.0, 0.1866], ["Si", 0.6667, 0.3333, 0.1866], ["Si", 0.8333, 0.6667, 0.1866], ["Si", 0.8333, 0.1667, 0.1866], ["C", 0.1667, 0.6667, 0.1983], ["C", 0.3333, 0.0, 0.1983], ["C", 0.1667, 0.1667, 0.1983], ["C", 0.3333, 0.5, 0.1983], ["C", 0.5, 0.8333, 0.1983], ["C", 0.5, 0.3333, 0.1983], ["C", 0.6667, 0.6667, 0.1983], ["C", 0.8333, 0.0, 0.1983], ["C", 0.6667, 0.1667, 0.1983], ["C", 0.8333, 0.5, 0.1983], ["C", 0.0, 0.8333, 0.1983], ["C", 0.0, 0.3333, 0.1983], ["H", 0.1667, 0.6667, 0.2181], ["H", 0.3333, 0.0, 0.2181], ["H", 0.1667, 0.1667, 0.2181], ["H", 0.3333, 0.5, 0.2181], ["H", 0.5, 0.8333, 0.2181], ["H", 0.5, 0.3333, 0.2181], ["H", 0.6667, 0.6667, 0.2181], ["H", 0.8333, 0.0, 0.2181], ["H", 0.6667, 0.1667, 0.2181], ["H", 0.8333, 0.5, 0.2181], ["H", 0.0, 0.8333, 0.2181], ["H", 0.0, 0.3333, 0.2181], ["Hf", 0.571, 0.9163, 0.741], ["O", 0.2052, 0.0386, 0.5885], ["N", 0.2326, 0.065, 0.8365], ["Ba", 0.7206, 0.9702, 0.9418], ["Ba", 0.3735, 0.6582, 0.6928], ["Ba", 0.0686, 0.0921, 0.6238], ["Hf", 0.0792, 0.1161, 0.8419], ["O", 0.1972, 0.3731, 0.6115], ["O", 0.002, 0.1899, 0.8152], ["O", 0.3302, 0.9896, 0.8986], ["O", 0.3372, 0.6118, 0.8058], ["N", 0.8327, 0.1934, 0.6153], ["O", 0.8832, 0.523, 0.9247], ["O", 0.019, 0.3267, 0.9189], ["N", 0.1404, 0.2472, 0.8721], ["O", 0.3557, 0.1798, 0.9679], ["Ba", 0.8728, 0.4818, 0.5626], ["Ba", 0.7658, 0.4389, 0.8799], ["Hf", 0.0091, 0.8631, 0.674], ["O", 0.3294, 0.6613, 0.9711], ["O", 0.5172, 0.3392, 0.9252], ["Ba", 0.8683, 0.4884, 0.7042], ["N", 0.7967, 0.6477, 0.9678], ["Ba", 0.0107, 0.4484, 0.6447], ["O", 0.9295, 0.3272, 0.6844], ["Ba", 0.2903, 0.7853, 0.7831], ["Ba", 0.2854, 0.7029, 0.5593], ["Hf", 0.3654, 0.51, 0.632], ["Ba", 0.9825, 0.1817, 0.5693], ["O", 0.8215, 0.166, 0.5386], ["Ba", 0.6174, 0.8739, 0.6222], ["O", 0.3356, 0.1751, 0.5391], ["O", 0.9551, 0.3855, 0.8705], ["O", 0.3657, 0.4278, 0.6654], ["Ba", 0.6839, 0.7909, 0.5578], ["O", 0.4448, 0.8801, 0.5939], ["Ba", 0.9807, 0.9334, 0.7509], ["O", 0.898, 0.931, 0.8525], ["O", 0.835, 0.6797, 0.5401], ["Ba", 0.3002, 0.7771, 0.9359], ["Hf", 0.893, 0.3516, 0.9441], ["O", 0.8843, 0.8926, 0.5896], ["Ba", 0.5151, 0.5905, 0.7768], ["N", 0.2287, 0.593, 0.8595], ["Hf", 0.5309, 0.1767, 0.9467], ["Ba", 0.8073, 0.6673, 0.6219], ["Ba", 0.4823, 0.1034, 0.5682], ["N", 0.7678, 0.9574, 0.7492], ["O", 0.3395, 0.6711, 0.6448], ["Ba", 0.4798, 0.1338, 0.8202], ["O", 0.0071, 0.5004, 0.9697], ["N", 0.5673, 0.643, 0.8563], ["O", 0.8637, 0.8926, 0.6553], ["O", 0.5022, 0.5453, 0.5377], ["Ba", 0.4458, 0.5377, 0.9543], ["O", 0.717, 0.7652, 0.8046], ["N", 0.8225, 0.2786, 0.6023], ["O", 0.6333, 0.7907, 0.9716], ["O", 0.8659, 0.6287, 0.8422], ["Hf", 0.1575, 0.4315, 0.8867], ["O", 0.1888, 0.3508, 0.9705], ["Hf", 0.4747, 0.9745, 0.8761], ["N", 0.5065, 0.0023, 0.9655], ["Ba", 0.3882, 0.2541, 0.8822], ["Ba", 0.75, 0.0187, 0.7982], ["O", 0.1751, 0.3598, 0.5393], ["O", 0.6865, 0.6575, 0.9162], ["Hf", 0.0554, 0.8809, 0.5679], ["Ba", 0.8374, 0.0617, 0.694], ["Hf", 0.7622, 0.7358, 0.8387], ["O", 0.5604, 0.9202, 0.7039], ["N", 0.165, 0.8326, 0.5419], ["Ba", 0.0319, 0.4356, 0.8268], ["Ba", 0.1333, 0.8099, 0.8579], ["O", 0.7045, 0.203, 0.925], ["Hf", 0.7109, 0.5097, 0.9404], ["O", 0.5188, 0.9952, 0.7709], ["N", 0.1869, 0.0043, 0.6561], ["Hf", 0.5428, 0.6747, 0.8938], ["Ba", 0.3164, 0.1979, 0.687], ["O", 0.9861, 0.9882, 0.5399], ["O", 0.1642, 0.8322, 0.9688], ["N", 0.5658, 0.8752, 0.8961], ["Ba", 0.8311, 0.1281, 0.8837], ["O", 0.6523, 0.3286, 0.5393], ["N", 0.6827, 0.3423, 0.9665], ["Ba", 0.238, 0.8429, 0.6242], ["O", 0.4265, 0.7114, 0.7473], ["O", 0.9941, 0.0062, 0.9676], ["Ba", 0.1701, 0.2046, 0.9376], ["N", 0.3488, 0.5273, 0.908], ["Hf", 0.4062, 0.6883, 0.8401], ["Ba", 0.37, 0.3648, 0.5703], ["O", 0.4961, 0.9461, 0.5369], ["N", 0.5994, 0.1749, 0.8639], ["O", 0.0384, 0.9762, 0.706], ["O", 0.8553, 0.1921, 0.9692], ["N", 0.5416, 0.6034, 0.6104], ["Ba", 0.9914, 0.8217, 0.9396], ["N", 0.9671, 0.655, 0.6671], ["O", 0.0285, 0.7168, 0.5911], ["N", 0.4203, 0.8857, 0.8392]]}, "definitions": "The barrier for holes is the channel's valence edge less the insulator's, and that for electrons is the insulator's conduction edge less the channel's. By our own rule, the glass's valence edge passes over one filled level for every 20 anions, which in oxides usually puts it 0.2 to 0.7 eV under the highest, and with nitrogen can put it further. Its conduction edge passes over up to as many empty levels that are spread over fewer than ten atoms.", "run_times": ["r²SCAN and HSE06 on the channel's crystal (8 atoms): 8 s on 16 vCPUs (Intel Xeon).", "melt, quench and vibrations of the glass with PET-MAD, 6 runs (92 atoms): 1,014 to 1,491 s each on 4 vCPUs (AMD EPYC, Intel Xeon).", "r²SCAN relaxation of the glass in the DFT code, 6 runs (92 atoms): 369 to 1,462 s each on 16 vCPUs (Intel Xeon).", "levels of the glass in the DFT code, once with HSE06 and twice with dielectric-dependent PBE0, 6 runs (92 atoms): 585 to 934 s each on 16 vCPUs (Intel Xeon).", "melt and quench of the insulator on the channel with PET-MAD, 10 runs (270 atoms): 1,152 to 1,790 s each on 16 vCPUs (AMD EPYC, Intel Xeon).", "r²SCAN relaxation of the stack in the DFT code, 10 runs (366 atoms): 453 to 1,149 s each on 16 vCPUs (Intel Xeon)."]}